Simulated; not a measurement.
{"material": "amorphous Ge₄₂Sb₂₇Te₃₁", "nominal_atomic_percent": {"Ge": 42.0, "Sb": 27.0, "Te": 31.0}, "how_its_cells_were_made": "A learned potential (a NEP) cooled 6 melts of about 100 atoms (starting temperature 1200 K) at 0.7 K/ps, under 0.3 GPa, and another, PET-MAD, annealed them. VASP, in r²SCAN+rVV10 without spin, then relaxed each glass's atoms and volume at 0 K. The melts were cooled under a load, which was chosen to bring six trial glasses near their measured densities. So fast a quench leaves more disorder than a real glass has, and the composition may really crystallise or unmix.", "cell": "Number 4 of 6. One cell's values scatter about the glass's.", "atoms_in_the_cell": {"Ge": 43, "Sb": 28, "Te": 32}, "structure": {"method": "A learned potential's quench, last relaxed in r²SCAN+rVV10 by our DFT code.", "cubic_cell_side_angstrom": 14.709, "positions_angstrom": {"Ge": [[10.2, 14.11, 1.5], [1.49, 1.87, 2.79], [0.12, 7.58, 3.1], [14.51, 10.73, 1.71], [5.46, 4.25, 9.72], [3.12, 9.53, 0.58], [2.06, 6.08, 10.22], [8.89, 3.28, 11.35], [10.34, 13.16, 5.26], [3.53, 13.44, 9.71], [12.92, 1.61, 6.13], [10.35, 9.22, 12.0], [13.0, 10.08, 5.28], [10.44, 5.8, 6.32], [1.29, 11.11, 3.65], [4.28, 0.68, 8.38], [4.65, 3.93, 4.34], [13.69, 3.94, 5.76], [6.86, 0.74, 7.91], [9.29, 0.64, 4.98], [3.84, 5.95, 3.26], [0.58, 13.3, 4.76], [3.46, 10.96, 13.3], [9.59, 11.45, 8.92], [1.09, 3.7, 4.54], [3.55, 10.86, 2.63], [2.3, 1.25, 7.0], [10.15, 9.08, 8.43], [0.47, 4.06, 9.61], [0.27, 13.09, 7.2], [12.31, 7.41, 3.06], [1.46, 5.59, 3.08], [12.41, 2.39, 12.04], [8.55, 7.44, 11.74], [12.4, 10.95, 2.98], [1.23, 11.54, 12.5], [4.89, 5.48, 1.06], [11.31, 5.81, 11.83], [10.4, 11.54, 11.25], [11.1, 12.91, 7.62], [0.15, 12.3, 14.58], [8.71, 6.6, 2.59], [11.77, 13.28, 3.25]], "Sb": [[5.97, 9.76, 7.68], [13.16, 11.25, 7.69], [2.34, 11.64, 8.14], [7.24, 3.64, 4.84], [9.32, 0.27, 13.55], [4.33, 13.31, 2.04], [7.17, 12.18, 8.24], [0.62, 8.44, 0.61], [10.17, 9.93, 1.91], [5.17, 7.88, 14.66], [13.57, 0.45, 3.75], [11.81, 9.46, 14.25], [5.44, 9.84, 4.31], [12.55, 13.49, 13.89], [1.44, 13.97, 11.32], [0.01, 9.25, 11.87], [5.76, 12.56, 10.88], [11.54, 0.18, 9.4], [3.02, 0.48, 13.38], [5.01, 13.2, 13.88], [0.74, 9.0, 5.26], [3.22, 4.27, 14.03], [4.76, 9.84, 11.2], [6.97, 9.34, 12.94], [12.73, 12.79, 11.06], [14.26, 0.74, 8.31], [1.71, 14.16, 0.99], [8.35, 12.19, 1.86]], "Te": [[2.69, 6.75, 12.74], [10.51, 4.41, 9.68], [10.38, 2.16, 6.82], [3.98, 7.64, 5.23], [2.98, 3.81, 6.42], [13.66, 1.33, 14.21], [8.29, 11.63, 4.72], [13.79, 5.59, 7.78], [3.85, 2.35, 10.36], [13.93, 4.67, 11.97], [12.05, 8.26, 10.2], [0.82, 4.39, 0.83], [7.98, 6.51, 5.23], [4.15, 2.41, 2.29], [4.33, 11.99, 6.23], [11.82, 4.89, 4.06], [4.36, 6.46, 9.01], [6.73, 4.65, 11.99], [12.01, 6.77, 0.41], [10.84, 8.58, 5.87], [7.2, 3.52, 7.88], [9.8, 1.72, 2.69], [1.26, 8.49, 9.49], [10.37, 3.52, 13.53], [6.94, 8.62, 2.03], [8.66, 12.24, 13.07], [7.23, 4.42, 1.57], [8.21, 0.83, 10.77], [7.95, 7.77, 9.06], [2.75, 0.09, 4.62], [6.87, 0.81, 14.69], [6.67, 0.61, 5.14]]}}, "density": {"method": "The volume that VASP's r²SCAN+rVV10 gave after the learned potential's quench.", "known_error": "It was about 4% under the measured density in 32 chalcogenide glasses and films.", "g_per_cm3": 5.54}, "thermal_conductivity": {"method": "Calculated by the harmonic theory of Allen and Feldman, in r²SCAN+rVV10 without spin, by our plane-wave PAW DFT code. That relaxed the cell's atoms again at its volume, to 0.003 eV/Å, and found its force constants by perturbation theory, at 300 eV and Γ. They were interpolated to 4×4×4 wavevectors. The long-ranged forces of the Born charges are left out in this cell, where the filled and empty levels at that k-point, which may be a defect's, lie within 0.5 eV, and the levels there are smeared by 0.05 eV. A mode's diffusivity sums its couplings to the others by the heat flux, and we gave that sum's delta function a Gaussian's standard deviation of 0.34 meV, which is four spacings of the lower half of the modes. The modes have Bose–Einstein statistics, and the structure is frozen at every temperature. Anharmonicity, the long free paths of sound waves, any electrons' heat and a film's interfaces are left out.", "known_error": "It usually reads low, and it failed its check on changes. For about 35 chalcogenide glasses and films at room temperature, it gave a median of about 0.75 of the measured value, and 0.6 to 1.15 for eight in ten. Most bulk selenides read about 0.7, as did Ge₂Sb₂Te₅, the best-measured film, while one laboratory's films and two Te-rich glasses mostly read high. It followed the changes among bulk Ge–Ga–Se glasses, but among like tellurides it did worse than assuming none. Other temperatures are unchecked, and many such glasses soften or crystallise below 600 K.", "at_300_k_w_per_m_k": 0.156, "along_x_y_and_z_at_300_k_w_per_m_k": [0.154, 0.157, 0.158], "by_temperature_w_per_m_k": {"100 K": 0.145, "150 K": 0.152, "200 K": 0.154, "250 K": 0.156, "300 K": 0.156, "400 K": 0.157, "500 K": 0.157, "600 K": 0.158}}, "run_times": ["r²SCAN+rVV10 relaxation, perturbation theory and Allen–Feldman sums in our DFT code (103 atoms): 2,987 s on 16 vCPUs (AMD EPYC)."]}